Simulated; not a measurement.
{"material": "TaRu on ZnTe(110)", "family": "metallic compounds on III–V and II–VI semiconductors", "design": {"semiconductor": "ZnTe", "face": "(110)", "contact": "TaRu"}, "name": "TaRu on ZnTe(110)", "semiconductor": "ZnTe", "semiconductor_face": "(110)", "contact": "TaRu", "contact_structure": "relaxed from COD 1523017", "contact_space_group": "P4/mmm", "spin": "none, so any magnetic order is left out", "terminating_element": null, "segregated_element": null, "method": "Periodic cells of alternating semiconductor and contact, each with two interfaces and its own orientation of the contact, which takes the strain. The learned potential PET-MAD chose each cell's endings and arrangement. Our DFT code then relaxed all but the semiconductor's middle in r²SCAN (PAW, 480 eV). A barrier joins r²SCAN's Fermi level to the bulk's HSE06 band edges through the electrostatic potential in that middle, with spin–orbit coupling in the valence edge. It and the interface energy are means of the cell's two interfaces. The interface energy is against the bulk semiconductor and the strained contact, whose strain energy is the learned potential's, at the chemical potentials given, which are in the middle of any range that is left free, and against the pure element for any added atoms. That with no reservoir has each cell at the potentials that favour it least, of those that the two crystals allow. A relaxation has settled once its forces are under 0.12 eV/Å and the next step promises under 0.03 eV, or once they are under 0.35 eV/Å and two steps have gained under 0.03 eV.", "check_against_measurements": {"summary": "This method failed its comparison with measurements on such contacts. Against 47 published barriers of cleanly laid contacts on III–V crystals, nearly all pure metals and two on an antimony-covered face, it was 0.30 eV off (root mean square), and 0.19 eV too low on average. The difference between two contacts on one crystal was 0.22 eV off, which is worse than the 0.17 eV of predicting none, though the difference between two semiconductors under one metal did beat that. These compounds, the ordered alloys and interface energies are unchecked. So these values are this method's, and aren't known to be a real contact's.", "properties": {}}, "notes": ["every interface is clean and at 0 K; the search lets the outer 3 to 4 Å of each crystal mix, which for a reactive metal can take up most or all of the contact, as that may be only 11 Å thick", "the search is short and can miss the lowest arrangement, and the barriers have no image lowering or band bending", "the k-mesh is shifted to leave out the zone's centre, so states at a band's very edge aren't sampled; a negative barrier means that the Fermi level lies in the band, and its size is rough", "VASP supplied the band edges' small steps from the k-mesh to the true extrema, and the spin–orbit shift", "the comparison with measurements above has no II–VI crystal; in a separate one, electron barriers on ZnS, ZnTe and CdTe were nearly 0.4 eV too low"], "caution": "Some of these results are doubtful; see the notes after them.", "electron_barrier_eV": 0.95, "hole_barrier_eV": 1.01, "hse06_band_gap_eV": 1.96, "interface_energy_J_per_m2": 0.75, "interface_energy_with_no_reservoir_J_per_m2": 1.1, "values_are": "means over the cells", "cells_without_a_result": 0, "barrier_standard_error_eV": 0.07, "barrier_standard_error_is": "from the 0.14 eV by which such a contact's cells usually scatter", "chemical_potentials_against_the_elements_eV": {"Zn": -0.57, "Te": -0.57, "Ta": -0.35, "Ru": -0.35}, "cells": [{"contact_face": "(100)", "contact_strains_percent": [2.1, 0.4], "area_angstrom2": 105.8, "formula": "Ru50Ta40Te55Zn51", "electron_barrier_eV": 1.02, "hole_barrier_eV": 0.94, "interface_energy_J_per_m2": 0.87, "k_mesh": [4, 2, 1], "largest_force_eV_per_angstrom": 0.089, "relaxation_settled": true, "thickest_mixed_layer_angstrom": 0.0, "contact_atoms": 90, "contact_atoms_over_3.6_angstrom_from_the_semiconductors": 53, "structure_from_the_learned_potential": {"lattice_angstrom": [[0.0, 6.115, 0.0], [-17.295, 0.0, 0.0], [3.932, -0.254, 41.956]], "species": ["Ru", "Ru", "Ru", "Ru", "Ru", "Ru", "Ru", "Ru", "Ru", "Ru", "Ta", "Ta", "Ta", "Ta", "Ta", "Ta", "Ta", "Ta", "Ta", "Ta", "Ru", "Ru", "Ru", "Ru", "Ru", "Ru", "Ru", "Ru", "Ru", "Ru", "Zn", "Zn", "Zn", "Te", "Te", "Te", "Te", "Te", "Te", "Te", "Te", "Te", "Te", "Zn", "Zn", "Zn", "Zn", "Zn", "Te", "Te", "Te", "Zn", "Te", "Zn", "Zn", "Te", "Te", "Te", "Te", "Zn", "Zn", "Zn", "Zn", "Te", "Te", "Te", "Te", "Zn", "Zn", "Zn", "Zn", "Te", "Te", "Te", "Te", "Zn", "Zn", "Zn", "Zn", "Te", "Te", "Te", "Te", "Zn", "Zn", "Zn", "Zn", "Te", "Te", "Te", "Te", "Zn", "Zn", "Zn", "Zn", "Te", "Te", "Te", "Te", "Zn", "Zn", "Zn", "Zn", "Zn", "Zn", "Zn", "Te", "Te", "Te", "Te", "Zn", "Te", "Te", "Zn", "Te", "Zn", "Zn", "Zn", "Te", "Zn", "Zn", "Zn", "Zn", "Te", "Te", "Te", "Te", "Te", "Te", "Te", "Te", "Zn", "Te", "Zn", "Zn", "Zn", "Ru", "Ru", "Ru", "Ru", "Ru", "Ru", "Ru", "Ru", "Ru", "Ru", "Ta", "Ta", "Ta", "Ta", "Ta", "Ta", "Ta", "Ta", "Ta", "Ta", "Ru", "Ru", "Ru", "Ru", "Ru", "Ru", "Ru", "Ru", "Ru", "Ru", "Ta", "Ta", "Ta", "Ta", "Ta", "Ta", "Ta", "Ta", "Ta", "Ta", "Ru", "Ru", "Ru", "Ru", "Ru", "Ru", "Ru", "Ru", "Ru", "Ru", "Ta", "Ta", "Ta", "Ta", "Ta", "Ta", "Ta", "Ta", "Ta", "Ta"], "cartesian_positions_angstrom": [[-5.475, 0.579, -17.054], [-5.484, 3.655, -17.051], [-15.895, 3.673, -16.872], [-15.899, 0.605, -16.849], [-1.666, 3.674, -16.808], [-8.666, 3.649, -16.95], [-11.832, 3.646, -16.898], [-8.666, 0.57, -16.95], [-11.837, 0.582, -16.895], [-1.664, 0.603, -16.784], [-13.887, 2.108, -15.689], [-13.891, 5.164, -15.612], [-3.671, 2.106, -15.422], [-6.983, 2.106, -15.475], [-3.627, 5.154, -15.359], [-6.93, 5.163, -15.368], [-10.37, 2.1, -15.075], [-0.097, 2.179, -14.948], [-0.09, 5.217, -14.944], [-10.402, 5.17, -15.039], [-5.308, 0.632, -14.054], [-5.305, 3.556, -14.04], [-15.34, 3.639, -14.087], [-15.331, 0.62, -14.062], [-12.425, 3.587, -14.092], [-12.423, 0.609, -14.087], [-2.201, 3.631, -13.956], [-8.362, 3.595, -13.99], [-2.225, 0.616, -13.93], [-8.374, 0.596, -13.986], [-3.807, 5.186, -12.452], [-13.848, 5.172, -12.533], [-0.06, 3.894, -12.451], [-0.075, 0.762, -12.398], [-10.446, 3.544, -12.398], [-10.445, 0.471, -12.348], [-6.912, 2.107, -12.259], [-13.986, 2.13, -12.306], [-3.395, 2.145, -12.126], [-4.382, 4.736, -9.792], [-13.043, 4.798, -9.787], [-17.298, 4.245, -9.768], [-8.543, 4.874, -9.674], [-6.569, 3.205, -9.65], [-2.37, 3.065, -9.572], [-14.945, 3.026, -9.598], [-10.738, 3.548, -9.406], [-0.009, 6.007, -7.648], [-10.81, 1.6, -7.619], [-6.459, 1.594, -7.579], [-2.167, 1.44, -7.558], [-4.364, 6.129, -7.53], [-15.154, 1.451, -7.552], [-12.951, 0.049, -7.513], [-8.613, 0.086, -7.468], [-12.971, 4.586, -5.405], [-8.647, 4.586, -5.405], [-4.324, 4.586, -5.405], [0.0, 4.586, -5.405], [-10.809, 3.057, -5.405], [-6.486, 3.057, -5.405], [-2.162, 3.057, -5.405], [-15.133, 3.057, -5.405], [-10.809, 1.529, -3.243], [-6.486, 1.529, -3.243], [-2.162, 1.529, -3.243], [-15.133, 1.529, -3.243], [-8.647, 0.0, -3.243], [-4.324, 0.0, -3.243], [0.0, 0.0, -3.243], [-12.971, 0.0, -3.243], [-8.647, 4.586, -1.081], [-4.324, 4.586, -1.081], [0.0, 4.586, -1.081], [-12.971, 4.586, -1.081], [-6.486, 3.057, -1.081], [-2.162, 3.057, -1.081], [-15.133, 3.057, -1.081], [-10.809, 3.057, -1.081], [-6.486, 1.529, 1.081], [-2.162, 1.529, 1.081], [-15.133, 1.529, 1.081], [-10.809, 1.529, 1.081], [-4.324, 0.0, 1.081], [0.0, 0.0, 1.081], [-12.971, 0.0, 1.081], [-8.647, 0.0, 1.081], [-4.324, 4.586, 3.243], [0.0, 4.586, 3.243], [-12.971, 4.586, 3.243], [-8.647, 4.586, 3.243], [-2.162, 3.057, 3.243], [-15.133, 3.057, 3.243], [-10.809, 3.057, 3.243], [-6.486, 3.057, 3.243], [-2.162, 1.529, 5.405], [-15.133, 1.529, 5.405], [-10.809, 1.529, 5.405], [-6.486, 1.529, 5.405], [0.0, 0.0, 5.405], [-12.971, 0.0, 5.405], [-8.647, 0.0, 5.405], [-4.324, 0.0, 5.405], [-10.801, 3.085, 7.532], [-15.136, 3.044, 7.543], [-2.164, 3.071, 7.542], [-12.977, 4.574, 7.563], [-17.293, 4.572, 7.572], [-8.629, 4.597, 7.578], [-4.336, 4.591, 7.578], [-6.484, 3.036, 7.579], [-15.143, 1.448, 9.659], [-10.831, 1.522, 9.672], [-8.664, 0.051, 9.702], [-2.125, 1.499, 9.686], [-4.307, 0.046, 9.702], [-12.962, 6.094, 9.718], [0.0, 6.046, 9.76], [-6.486, 1.583, 9.825], [-6.492, 3.5, 11.676], [-15.138, 3.037, 11.7], [-10.765, 3.059, 11.754], [-2.228, 3.029, 11.772], [-12.957, 4.552, 11.879], [-8.792, 4.764, 11.929], [-4.184, 4.753, 11.925], [-0.009, 4.495, 11.956], [-14.431, 1.802, 13.924], [-10.243, 1.898, 14.363], [-2.698, 1.888, 14.344], [-6.503, 0.282, 14.504], [-13.256, 4.989, 14.543], [-6.501, 3.317, 14.553], [-16.954, 5.0, 14.578], [-10.108, 4.963, 14.658], [-2.872, 4.961, 14.642], [-15.028, 3.364, 15.996], [-15.078, 0.351, 16.01], [-8.632, 3.364, 16.129], [-4.356, 3.363, 16.105], [-4.373, 0.4, 16.113], [-8.613, 0.398, 16.14], [-11.639, 3.392, 16.196], [-11.642, 0.384, 16.197], [-1.318, 0.386, 16.151], [-1.322, 3.392, 16.157], [-6.494, 4.944, 17.077], [-6.498, 1.869, 17.112], [-16.813, 1.886, 17.259], [-16.816, 4.933, 17.296], [-13.428, 4.936, 17.336], [-13.406, 1.883, 17.352], [-10.042, 4.943, 17.655], [-2.939, 4.944, 17.618], [-10.02, 1.887, 17.731], [-2.946, 1.888, 17.689], [-15.122, 3.409, 18.999], [-15.121, 0.35, 19.003], [-4.994, 3.403, 18.923], [-4.994, 0.339, 18.924], [-8.084, 3.405, 18.967], [-8.085, 0.339, 18.971], [-0.936, 0.349, 19.04], [-11.965, 3.412, 19.107], [-0.94, 3.406, 19.045], [-11.961, 0.349, 19.11], [-9.976, 4.931, 20.642], [-6.518, 4.925, 20.381], [-2.993, 4.927, 20.429], [-16.774, 4.934, 20.537], [-13.482, 4.937, 20.542], [-9.98, 1.875, 20.666], [-6.518, 1.868, 20.386], [-2.991, 1.87, 20.459], [-16.776, 1.876, 20.531], [-13.481, 1.879, 20.547], [-11.971, 0.352, 22.096], [-8.014, 0.334, 22.029], [-4.954, 0.333, 21.955], [-1.022, 0.344, 22.017], [-15.146, 0.35, 22.111], [-11.97, 3.412, 22.089], [-8.013, 3.398, 22.028], [-4.954, 3.397, 21.955], [-1.021, 3.407, 22.02], [-15.145, 3.41, 22.104], [-9.961, 4.93, 23.474], [-6.432, 4.916, 23.609], [-3.067, 4.919, 23.243], [-16.864, 4.934, 23.721], [-13.471, 4.94, 23.704], [-9.962, 1.875, 23.442], [-6.43, 1.859, 23.606], [-3.066, 1.861, 23.233], [-16.853, 1.879, 23.696], [-13.468, 1.881, 23.706]]}, "structure_relaxed_in_r2scan": {"lattice_angstrom": [[0.0, 6.115, 0.0], [-17.295, 0.0, 0.0], [4.02, -0.151, 41.918]], "species": ["Ru", "Ru", "Ru", "Ru", "Ru", "Ru", "Ru", "Ru", "Ru", "Ru", "Ta", "Ta", "Ta", "Ta", "Ta", "Ta", "Ta", "Ta", "Ta", "Ta", "Ru", "Ru", "Ru", "Ru", "Ru", "Ru", "Ru", "Ru", "Ru", "Ru", "Zn", "Zn", "Zn", "Te", "Te", "Te", "Te", "Te", "Te", "Te", "Te", "Te", "Te", "Zn", "Zn", "Zn", "Zn", "Zn", "Te", "Te", "Te", "Zn", "Te", "Zn", "Zn", "Te", "Te", "Te", "Te", "Zn", "Zn", "Zn", "Zn", "Te", "Te", "Te", "Te", "Zn", "Zn", "Zn", "Zn", "Te", "Te", "Te", "Te", "Zn", "Zn", "Zn", "Zn", "Te", "Te", "Te", "Te", "Zn", "Zn", "Zn", "Zn", "Te", "Te", "Te", "Te", "Zn", "Zn", "Zn", "Zn", "Te", "Te", "Te", "Te", "Zn", "Zn", "Zn", "Zn", "Zn", "Zn", "Zn", "Te", "Te", "Te", "Te", "Zn", "Te", "Te", "Zn", "Te", "Zn", "Zn", "Zn", "Te", "Zn", "Zn", "Zn", "Zn", "Te", "Te", "Te", "Te", "Te", "Te", "Te", "Te", "Zn", "Te", "Zn", "Zn", "Zn", "Ru", "Ru", "Ru", "Ru", "Ru", "Ru", "Ru", "Ru", "Ru", "Ru", "Ta", "Ta", "Ta", "Ta", "Ta", "Ta", "Ta", "Ta", "Ta", "Ta", "Ru", "Ru", "Ru", "Ru", "Ru", "Ru", "Ru", "Ru", "Ru", "Ru", "Ta", "Ta", "Ta", "Ta", "Ta", "Ta", "Ta", "Ta", "Ta", "Ta", "Ru", "Ru", "Ru", "Ru", "Ru", "Ru", "Ru", "Ru", "Ru", "Ru", "Ta", "Ta", "Ta", "Ta", "Ta", "Ta", "Ta", "Ta", "Ta", "Ta"], "cartesian_positions_angstrom": [[-5.299, 0.424, -16.988], [-5.322, 3.507, -16.988], [-16.029, 3.528, -16.803], [-16.052, 0.456, -16.766], [-1.932, 3.532, -16.77], [-8.682, 3.503, -16.934], [-11.89, 3.499, -16.865], [-8.68, 0.42, -16.936], [-11.888, 0.441, -16.865], [-1.947, 0.455, -16.753], [-13.952, 1.958, -15.733], [-13.921, 5.003, -15.642], [-3.809, 1.962, -15.286], [-7.035, 1.945, -15.52], [-3.757, 5.005, -15.232], [-6.994, 5.006, -15.419], [-10.346, 1.98, -15.133], [-0.196, 2.07, -14.906], [-0.194, 5.091, -14.944], [-10.462, 5.037, -15.087], [-5.443, 0.469, -13.998], [-5.435, 3.37, -13.929], [-15.398, 3.501, -14.079], [-15.366, 0.458, -14.02], [-12.437, 3.411, -14.064], [-12.46, 0.461, -14.07], [-2.277, 3.478, -13.916], [-8.362, 3.428, -13.96], [-2.332, 0.467, -13.852], [-8.389, 0.429, -13.972], [-3.909, 5.053, -12.391], [-13.867, 5.008, -12.564], [-0.084, 3.804, -12.438], [-0.128, 0.756, -12.37], [-10.467, 3.395, -12.355], [-10.501, 0.325, -12.343], [-6.961, 1.976, -12.165], [-14.032, 2.009, -12.3], [-3.456, 2.046, -12.02], [-4.384, 4.719, -9.75], [-13.055, 4.773, -9.806], [-17.282, 4.258, -9.77], [-8.533, 4.866, -9.659], [-6.572, 3.184, -9.643], [-2.334, 3.091, -9.581], [-14.948, 2.99, -9.638], [-10.745, 3.558, -9.385], [-0.003, 6.003, -7.677], [-10.815, 1.594, -7.611], [-6.462, 1.587, -7.555], [-2.156, 1.45, -7.561], [-4.356, 6.148, -7.53], [-15.15, 1.452, -7.549], [-12.962, 0.031, -7.545], [-8.612, 0.082, -7.476], [-12.971, 4.586, -5.405], [-8.647, 4.586, -5.405], [-4.324, 4.586, -5.405], [0.0, 4.586, -5.405], [-10.809, 3.057, -5.405], [-6.486, 3.057, -5.405], [-2.162, 3.057, -5.405], [-15.133, 3.057, -5.405], [-10.809, 1.529, -3.243], [-6.486, 1.529, -3.243], [-2.162, 1.529, -3.243], [-15.133, 1.529, -3.243], [-8.647, 0.0, -3.243], [-4.324, 0.0, -3.243], [0.0, 0.0, -3.243], [-12.971, 0.0, -3.243], [-8.647, 4.586, -1.081], [-4.324, 4.586, -1.081], [0.0, 4.586, -1.081], [-12.971, 4.586, -1.081], [-6.486, 3.057, -1.081], [-2.162, 3.057, -1.081], [-15.133, 3.057, -1.081], [-10.809, 3.057, -1.081], [-6.486, 1.529, 1.081], [-2.162, 1.529, 1.081], [-15.133, 1.529, 1.081], [-10.809, 1.529, 1.081], [-4.324, 0.0, 1.081], [0.0, 0.0, 1.081], [-12.971, 0.0, 1.081], [-8.647, 0.0, 1.081], [-4.324, 4.586, 3.243], [0.0, 4.586, 3.243], [-12.971, 4.586, 3.243], [-8.647, 4.586, 3.243], [-2.162, 3.057, 3.243], [-15.133, 3.057, 3.243], [-10.809, 3.057, 3.243], [-6.486, 3.057, 3.243], [-2.162, 1.529, 5.405], [-15.133, 1.529, 5.405], [-10.809, 1.529, 5.405], [-6.486, 1.529, 5.405], [0.0, 0.0, 5.405], [-12.971, 0.0, 5.405], [-8.647, 0.0, 5.405], [-4.324, 0.0, 5.405], [-10.808, 3.095, 7.539], [-15.143, 3.056, 7.543], [-2.168, 3.078, 7.553], [-12.982, 4.583, 7.564], [-17.3, 4.579, 7.569], [-8.63, 4.602, 7.582], [-4.339, 4.597, 7.578], [-6.486, 3.034, 7.596], [-15.155, 1.455, 9.64], [-10.842, 1.527, 9.669], [-8.678, 0.058, 9.722], [-2.126, 1.521, 9.698], [-4.291, 0.047, 9.719], [-12.974, 6.102, 9.742], [-0.012, 6.057, 9.769], [-6.485, 1.583, 9.831], [-6.47, 3.502, 11.687], [-15.189, 3.035, 11.693], [-10.799, 3.075, 11.752], [-2.225, 3.034, 11.816], [-12.993, 4.548, 11.871], [-8.802, 4.754, 11.936], [-4.166, 4.771, 11.936], [-0.019, 4.525, 11.958], [-14.443, 1.782, 13.88], [-10.189, 1.842, 14.324], [-2.678, 1.855, 14.376], [-6.429, 0.253, 14.536], [-13.194, 4.916, 14.524], [-6.436, 3.244, 14.516], [-16.935, 4.988, 14.57], [-9.985, 4.902, 14.606], [-2.898, 4.898, 14.729], [-14.918, 3.3, 16.018], [-14.965, 0.315, 16.012], [-8.551, 3.301, 16.118], [-4.365, 3.295, 16.164], [-4.354, 0.364, 16.165], [-8.543, 0.346, 16.128], [-11.572, 3.33, 16.157], [-11.568, 0.331, 16.151], [-1.307, 0.358, 16.171], [-1.303, 3.329, 16.191], [-6.46, 4.886, 17.222], [-6.488, 1.832, 17.223], [-16.761, 1.833, 17.274], [-16.725, 4.878, 17.259], [-13.345, 4.887, 17.331], [-13.284, 1.832, 17.394], [-9.984, 4.888, 17.584], [-2.9, 4.894, 17.71], [-9.976, 1.831, 17.669], [-2.916, 1.842, 17.845], [-14.979, 3.366, 18.979], [-14.978, 0.296, 18.976], [-5.022, 3.355, 18.959], [-5.021, 0.298, 18.956], [-8.248, 3.365, 19.042], [-8.249, 0.292, 19.044], [-0.897, 0.298, 19.019], [-11.713, 3.368, 19.136], [-0.896, 3.366, 19.025], [-11.71, 0.292, 19.139], [-9.942, 4.888, 20.853], [-6.528, 4.884, 20.416], [-2.958, 4.886, 20.47], [-16.69, 4.889, 20.436], [-13.372, 4.89, 20.544], [-9.947, 1.831, 20.836], [-6.532, 1.826, 20.415], [-2.957, 1.829, 20.55], [-16.695, 1.83, 20.434], [-13.373, 1.831, 20.557], [-11.987, 0.305, 22.146], [-8.005, 0.296, 22.048], [-4.907, 0.29, 21.959], [-0.916, 0.298, 21.989], [-15.094, 0.305, 22.067], [-11.989, 3.364, 22.133], [-8.006, 3.358, 22.049], [-4.906, 3.355, 21.959], [-0.918, 3.358, 21.989], [-15.096, 3.361, 22.063], [-9.95, 4.891, 23.543], [-6.389, 4.875, 23.592], [-2.982, 4.873, 23.172], [-16.804, 4.887, 23.594], [-13.499, 4.897, 23.75], [-9.954, 1.832, 23.494], [-6.383, 1.819, 23.585], [-2.989, 1.816, 23.213], [-16.804, 1.834, 23.583], [-13.493, 1.84, 23.764]]}}, {"contact_face": "(100)", "contact_strains_percent": [0.4, -4.2], "area_angstrom2": 79.3, "formula": "Ru40Ta32Te43Zn42", "electron_barrier_eV": 1.0, "hole_barrier_eV": 0.96, "interface_energy_J_per_m2": 0.79, "rough_electron_barriers_at_the_semiconductors_upper_and_lower_faces_from_the_field_in_its_middle_eV": [1.08, 0.92], "k_mesh": [4, 2, 1], "largest_force_eV_per_angstrom": 0.084, "relaxation_settled": true, "thickest_mixed_layer_angstrom": 0.0, "contact_atoms": 72, "contact_atoms_over_3.6_angstrom_from_the_semiconductors": 46, "structure_from_the_learned_potential": {"lattice_angstrom": [[0.0, 6.115, 0.0], [-12.971, 0.0, 0.0], [-1.058, 3.011, 44.541]], "species": ["Ru", "Ru", "Ru", "Ru", "Ru", "Ru", "Ru", "Ru", "Ta", "Ta", "Ta", "Ta", "Ta", "Ta", "Ta", "Ta", "Ru", "Ru", "Ru", "Ru", "Ru", "Ru", "Ru", "Ru", "Zn", "Zn", "Zn", "Te", "Te", "Te", "Te", "Te", "Te", "Te", "Zn", "Zn", "Zn", "Zn", "Te", "Te", "Te", "Zn", "Zn", "Zn", "Te", "Te", "Te", "Zn", "Zn", "Te", "Te", "Te", "Zn", "Zn", "Zn", "Te", "Te", "Te", "Zn", "Zn", "Zn", "Te", "Te", "Te", "Zn", "Zn", "Zn", "Te", "Te", "Te", "Zn", "Zn", "Zn", "Te", "Te", "Te", "Zn", "Zn", "Zn", "Te", "Te", "Te", "Zn", "Zn", "Zn", "Zn", "Zn", "Zn", "Te", "Te", "Te", "Te", "Te", "Zn", "Zn", "Zn", "Te", "Zn", "Zn", "Zn", "Te", "Te", "Te", "Te", "Te", "Te", "Zn", "Zn", "Zn", "Ru", "Ru", "Ru", "Ru", "Ru", "Ru", "Ru", "Ru", "Ta", "Ta", "Ta", "Ta", "Ta", "Ta", "Ta", "Ta", "Ru", "Ru", "Ru", "Ru", "Ru", "Ru", "Ru", "Ru", "Ta", "Ta", "Ta", "Ta", "Ta", "Ta", "Ta", "Ta", "Ru", "Ru", "Ru", "Ru", "Ru", "Ru", "Ru", "Ru", "Ta", "Ta", "Ta", "Ta", "Ta", "Ta", "Ta", "Ta"], "cartesian_positions_angstrom": [[-7.832, 0.414, -19.363], [-7.834, 3.464, -19.36], [-4.802, 0.414, -19.214], [-4.803, 3.462, -19.21], [-11.703, 3.455, -19.023], [-11.702, 0.408, -19.021], [-1.686, 0.413, -18.881], [-1.688, 3.456, -18.888], [-9.737, 4.996, -17.929], [-9.735, 1.937, -17.84], [-3.333, 4.994, -17.496], [-6.494, 1.937, -17.595], [-6.499, 4.996, -17.589], [-3.333, 1.933, -17.426], [-0.046, 4.982, -17.094], [-0.03, 1.942, -17.031], [-8.127, 0.388, -16.39], [-8.123, 3.49, -16.382], [-10.991, 3.507, -16.183], [-10.977, 0.352, -16.175], [-4.968, 0.385, -16.155], [-4.968, 3.487, -16.156], [-2.032, 3.498, -15.922], [-2.057, 0.351, -15.913], [-6.644, 1.975, -14.73], [-9.489, 1.952, -14.714], [-3.588, 1.955, -14.45], [-9.287, 4.999, -14.455], [-12.913, 0.268, -14.416], [-12.9, 3.35, -14.353], [-3.751, 4.977, -14.235], [-6.492, 1.383, -12.022], [-10.626, 1.714, -11.904], [-2.302, 1.699, -11.851], [-8.718, 6.061, -11.805], [-4.261, 6.093, -11.698], [-12.935, 0.457, -11.612], [-6.506, 2.941, -9.81], [-12.963, 4.639, -9.797], [-8.599, 4.551, -9.704], [-4.39, 4.534, -9.656], [-10.778, 3.112, -9.675], [-2.184, 3.133, -9.649], [-12.965, 6.102, -7.563], [-6.492, 1.529, -7.58], [-10.813, 1.528, -7.574], [-2.153, 1.526, -7.566], [-8.64, 6.118, -7.546], [-4.335, 6.131, -7.529], [0.0, 4.586, -5.405], [-8.647, 4.586, -5.405], [-4.324, 4.586, -5.405], [-10.809, 3.057, -5.405], [-6.486, 3.057, -5.405], [-2.162, 3.057, -5.405], [-10.809, 1.529, -3.243], [-6.486, 1.529, -3.243], [-2.162, 1.529, -3.243], [-8.647, 0.0, -3.243], [-4.324, 0.0, -3.243], [0.0, 0.0, -3.243], [-8.647, 4.586, -1.081], [-4.324, 4.586, -1.081], [0.0, 4.586, -1.081], [-6.486, 3.057, -1.081], [-2.162, 3.057, -1.081], [-10.809, 3.057, -1.081], [-6.486, 1.529, 1.081], [-2.162, 1.529, 1.081], [-10.809, 1.529, 1.081], [-4.324, 0.0, 1.081], [0.0, 0.0, 1.081], [-8.647, 0.0, 1.081], [-4.324, 4.586, 3.243], [0.0, 4.586, 3.243], [-8.647, 4.586, 3.243], [-2.162, 3.057, 3.243], [-10.809, 3.057, 3.243], [-6.486, 3.057, 3.243], [-2.162, 1.529, 5.405], [-10.809, 1.529, 5.405], [-6.486, 1.529, 5.405], [0.0, 0.0, 5.405], [-8.647, 0.0, 5.405], [-4.324, 0.0, 5.405], [-6.5, 3.072, 7.533], [-2.15, 3.081, 7.522], [-10.803, 3.044, 7.572], [-12.953, 4.592, 7.585], [-4.329, 4.578, 7.566], [-8.661, 4.597, 7.596], [-6.495, 1.499, 9.667], [-2.159, 1.488, 9.633], [-8.659, 0.002, 9.767], [-12.945, 0.022, 9.736], [-4.332, 6.12, 9.708], [-10.798, 1.559, 9.785], [-6.513, 3.103, 11.694], [-2.159, 3.116, 11.633], [-10.788, 3.125, 11.918], [-8.623, 4.666, 12.004], [-4.333, 4.573, 11.878], [-0.007, 4.632, 11.927], [-6.954, 1.87, 14.086], [-1.705, 1.844, 13.945], [-10.756, 1.897, 14.348], [-7.649, 4.979, 14.579], [-4.325, 5.004, 14.515], [-0.842, 4.991, 14.486], [-9.178, 3.359, 16.186], [-9.178, 0.423, 16.194], [-5.995, 0.394, 16.069], [-6.024, 3.382, 16.07], [-12.286, 3.367, 16.12], [-12.289, 0.416, 16.126], [-2.5, 3.374, 15.975], [-2.537, 0.385, 15.982], [-10.763, 4.947, 17.465], [-7.546, 4.951, 17.494], [-4.234, 1.9, 17.247], [-10.778, 1.896, 17.602], [-4.232, 4.943, 17.258], [-7.558, 1.895, 17.575], [-0.979, 4.948, 17.362], [-0.974, 1.894, 17.425], [-9.378, 0.35, 19.23], [-9.38, 3.436, 19.23], [-5.648, 0.36, 19.01], [-5.649, 3.426, 19.012], [-12.43, 3.431, 19.178], [-12.43, 0.353, 19.177], [-2.61, 3.427, 19.002], [-2.61, 0.358, 19.002], [-1.055, 4.946, 20.654], [-10.83, 4.95, 20.998], [-7.476, 4.949, 20.438], [-4.221, 4.949, 20.57], [-1.052, 1.889, 20.666], [-10.833, 1.892, 20.992], [-7.474, 1.892, 20.468], [-4.221, 1.892, 20.569], [-2.722, 0.36, 22.141], [-12.73, 0.354, 22.382], [-8.886, 0.358, 22.168], [-5.804, 0.361, 22.12], [-2.723, 3.421, 22.138], [-12.729, 3.419, 22.383], [-8.886, 3.425, 22.168], [-5.805, 3.424, 22.12], [-1.232, 4.939, 24.001], [-10.834, 4.947, 23.834], [-7.388, 4.948, 23.684], [-4.21, 4.947, 23.837], [-1.232, 1.885, 24.0], [-10.832, 1.89, 23.794], [-7.39, 1.89, 23.687], [-4.209, 1.892, 23.825]]}, "structure_relaxed_in_r2scan": {"lattice_angstrom": [[0.0, 6.115, 0.0], [-12.971, 0.0, 0.0], [-1.072, 3.02, 44.552]], "species": ["Ru", "Ru", "Ru", "Ru", "Ru", "Ru", "Ru", "Ru", "Ta", "Ta", "Ta", "Ta", "Ta", "Ta", "Ta", "Ta", "Ru", "Ru", "Ru", "Ru", "Ru", "Ru", "Ru", "Ru", "Zn", "Zn", "Zn", "Te", "Te", "Te", "Te", "Te", "Te", "Te", "Zn", "Zn", "Zn", "Zn", "Te", "Te", "Te", "Zn", "Zn", "Zn", "Te", "Te", "Te", "Zn", "Zn", "Te", "Te", "Te", "Zn", "Zn", "Zn", "Te", "Te", "Te", "Zn", "Zn", "Zn", "Te", "Te", "Te", "Zn", "Zn", "Zn", "Te", "Te", "Te", "Zn", "Zn", "Zn", "Te", "Te", "Te", "Zn", "Zn", "Zn", "Te", "Te", "Te", "Zn", "Zn", "Zn", "Zn", "Zn", "Zn", "Te", "Te", "Te", "Te", "Te", "Zn", "Zn", "Zn", "Te", "Zn", "Zn", "Zn", "Te", "Te", "Te", "Te", "Te", "Te", "Zn", "Zn", "Zn", "Ru", "Ru", "Ru", "Ru", "Ru", "Ru", "Ru", "Ru", "Ta", "Ta", "Ta", "Ta", "Ta", "Ta", "Ta", "Ta", "Ru", "Ru", "Ru", "Ru", "Ru", "Ru", "Ru", "Ru", "Ta", "Ta", "Ta", "Ta", "Ta", "Ta", "Ta", "Ta", "Ru", "Ru", "Ru", "Ru", "Ru", "Ru", "Ru", "Ru", "Ta", "Ta", "Ta", "Ta", "Ta", "Ta", "Ta", "Ta"], "cartesian_positions_angstrom": [[-7.842, 0.354, -19.298], [-7.844, 3.403, -19.294], [-4.804, 0.358, -19.214], [-4.802, 3.401, -19.214], [-11.742, 3.405, -19.045], [-11.738, 0.349, -19.039], [-1.717, 0.352, -19.056], [-1.716, 3.4, -19.058], [-9.705, 4.932, -18.001], [-9.697, 1.874, -17.894], [-3.316, 4.933, -17.558], [-6.494, 1.881, -17.527], [-6.498, 4.937, -17.544], [-3.316, 1.876, -17.463], [-0.014, 4.939, -17.217], [0.019, 1.889, -17.164], [-8.135, 0.32, -16.33], [-8.13, 3.443, -16.314], [-11.006, 3.441, -16.191], [-10.991, 0.265, -16.171], [-4.912, 0.322, -16.142], [-4.916, 3.439, -16.132], [-1.977, 3.453, -16.022], [-2.003, 0.273, -15.997], [-6.589, 1.903, -14.686], [-9.556, 1.887, -14.703], [-3.428, 1.896, -14.495], [-9.284, 4.952, -14.407], [-12.903, 0.225, -14.395], [-12.887, 3.336, -14.36], [-3.714, 4.94, -14.241], [-6.496, 1.386, -12.004], [-10.609, 1.703, -11.904], [-2.325, 1.682, -11.861], [-8.7, 6.055, -11.792], [-4.284, 6.077, -11.724], [-12.938, 0.474, -11.628], [-6.504, 2.922, -9.822], [-12.965, 4.636, -9.813], [-8.596, 4.541, -9.686], [-4.392, 4.531, -9.656], [-10.774, 3.108, -9.69], [-2.194, 3.129, -9.676], [-12.969, 6.092, -7.585], [-6.49, 1.53, -7.567], [-10.817, 1.527, -7.57], [-2.151, 1.527, -7.567], [-8.638, 6.125, -7.555], [-4.336, 6.132, -7.545], [0.0, 4.586, -5.405], [-8.647, 4.586, -5.405], [-4.324, 4.586, -5.405], [-10.809, 3.057, -5.405], [-6.486, 3.057, -5.405], [-2.162, 3.057, -5.405], [-10.809, 1.529, -3.243], [-6.486, 1.529, -3.243], [-2.162, 1.529, -3.243], [-8.647, 0.0, -3.243], [-4.324, 0.0, -3.243], [0.0, 0.0, -3.243], [-8.647, 4.586, -1.081], [-4.324, 4.586, -1.081], [0.0, 4.586, -1.081], [-6.486, 3.057, -1.081], [-2.162, 3.057, -1.081], [-10.809, 3.057, -1.081], [-6.486, 1.529, 1.081], [-2.162, 1.529, 1.081], [-10.809, 1.529, 1.081], [-4.324, 0.0, 1.081], [0.0, 0.0, 1.081], [-8.647, 0.0, 1.081], [-4.324, 4.586, 3.243], [0.0, 4.586, 3.243], [-8.647, 4.586, 3.243], [-2.162, 3.057, 3.243], [-10.809, 3.057, 3.243], [-6.486, 3.057, 3.243], [-2.162, 1.529, 5.405], [-10.809, 1.529, 5.405], [-6.486, 1.529, 5.405], [0.0, 0.0, 5.405], [-8.647, 0.0, 5.405], [-4.324, 0.0, 5.405], [-6.508, 3.096, 7.523], [-2.129, 3.096, 7.523], [-10.804, 3.034, 7.597], [-12.941, 4.608, 7.602], [-4.319, 4.579, 7.557], [-8.668, 4.607, 7.602], [-6.492, 1.506, 9.623], [-2.137, 1.505, 9.621], [-8.659, 0.007, 9.816], [-12.939, 0.008, 9.816], [-4.315, 6.167, 9.681], [-10.8, 1.558, 9.814], [-6.418, 3.13, 11.63], [-2.206, 3.135, 11.622], [-10.797, 3.097, 11.992], [-8.585, 4.609, 11.999], [-4.312, 4.666, 11.862], [-0.037, 4.607, 12.0], [-6.581, 1.802, 13.937], [-2.076, 1.802, 13.932], [-10.792, 1.892, 14.396], [-7.847, 4.904, 14.596], [-4.3, 4.946, 14.516], [-0.758, 4.904, 14.6], [-9.287, 3.294, 16.278], [-9.273, 0.391, 16.27], [-6.006, 0.345, 16.064], [-6.036, 3.303, 16.068], [-12.281, 3.296, 16.288], [-12.295, 0.39, 16.28], [-2.568, 3.306, 16.074], [-2.593, 0.344, 16.069], [-10.781, 4.903, 17.626], [-7.59, 4.899, 17.412], [-4.296, 1.836, 17.376], [-10.792, 1.839, 17.789], [-4.297, 4.883, 17.283], [-7.623, 1.842, 17.52], [-1.006, 4.898, 17.422], [-0.978, 1.842, 17.518], [-9.162, 0.298, 19.265], [-9.16, 3.387, 19.264], [-5.865, 0.294, 19.043], [-5.864, 3.383, 19.048], [-12.456, 3.389, 19.265], [-12.454, 0.295, 19.264], [-2.686, 3.382, 19.066], [-2.684, 0.297, 19.061], [-1.105, 4.898, 20.678], [-10.81, 4.899, 21.05], [-7.496, 4.898, 20.615], [-4.293, 4.896, 20.582], [-1.108, 1.841, 20.684], [-10.811, 1.842, 21.037], [-7.49, 1.841, 20.629], [-4.29, 1.839, 20.587], [-2.766, 0.306, 22.226], [-12.74, 0.31, 22.325], [-8.892, 0.309, 22.24], [-5.835, 0.306, 22.183], [-2.765, 3.374, 22.228], [-12.738, 3.373, 22.326], [-8.891, 3.374, 22.24], [-5.835, 3.375, 22.184], [-1.16, 4.897, 23.955], [-10.834, 4.9, 23.83], [-7.454, 4.899, 23.794], [-4.276, 4.898, 23.856], [-1.158, 1.841, 23.95], [-10.831, 1.842, 23.782], [-7.459, 1.842, 23.791], [-4.277, 1.841, 23.833]]}}, {"contact_face": "(001)", "contact_strains_percent": [6.4, 0.4], "area_angstrom2": 79.3, "formula": "Ru40Ta32Te43Zn42", "electron_barrier_eV": 1.02, "hole_barrier_eV": 0.94, "interface_energy_J_per_m2": 0.79, "k_mesh": [4, 2, 1], "largest_force_eV_per_angstrom": 0.11, "relaxation_settled": true, "thickest_mixed_layer_angstrom": 0.0, "contact_atoms": 72, "contact_atoms_over_3.6_angstrom_from_the_semiconductors": 45, "structure_from_the_learned_potential": {"lattice_angstrom": [[0.0, 6.115, 0.0], [-12.971, 0.0, 0.0], [-4.217, 3.013, 44.545]], "species": ["Ru", "Ru", "Ru", "Ru", "Ru", "Ru", "Ru", "Ru", "Ta", "Ta", "Ta", "Ta", "Ta", "Ta", "Ta", "Ta", "Ru", "Ru", "Ru", "Ru", "Ru", "Ru", "Ru", "Ru", "Zn", "Zn", "Zn", "Te", "Te", "Te", "Te", "Te", "Te", "Te", "Zn", "Zn", "Zn", "Zn", "Te", "Te", "Te", "Zn", "Zn", "Te", "Zn", "Te", "Te", "Zn", "Zn", "Te", "Te", "Te", "Zn", "Zn", "Zn", "Te", "Te", "Te", "Zn", "Zn", "Zn", "Te", "Te", "Te", "Zn", "Zn", "Zn", "Te", "Te", "Te", "Zn", "Zn", "Zn", "Te", "Te", "Te", "Zn", "Zn", "Zn", "Te", "Te", "Te", "Zn", "Zn", "Zn", "Zn", "Zn", "Zn", "Te", "Te", "Te", "Te", "Zn", "Te", "Zn", "Zn", "Te", "Zn", "Zn", "Zn", "Te", "Te", "Te", "Te", "Te", "Te", "Zn", "Zn", "Zn", "Ru", "Ru", "Ru", "Ru", "Ru", "Ru", "Ru", "Ru", "Ta", "Ta", "Ta", "Ta", "Ta", "Ta", "Ta", "Ta", "Ru", "Ru", "Ru", "Ru", "Ru", "Ru", "Ru", "Ru", "Ta", "Ta", "Ta", "Ta", "Ta", "Ta", "Ta", "Ta", "Ru", "Ru", "Ru", "Ru", "Ru", "Ru", "Ru", "Ru", "Ta", "Ta", "Ta", "Ta", "Ta", "Ta", "Ta", "Ta"], "cartesian_positions_angstrom": [[-7.873, 0.415, -19.359], [-7.875, 3.465, -19.358], [-4.796, 0.415, -19.307], [-4.797, 3.462, -19.303], [-11.642, 3.452, -18.958], [-11.641, 0.408, -18.957], [-1.637, 0.412, -18.993], [-1.638, 3.458, -18.999], [-9.705, 4.998, -17.745], [-9.699, 1.939, -17.656], [-3.306, 4.994, -17.589], [-6.466, 1.938, -17.667], [-6.469, 4.997, -17.666], [-3.306, 1.934, -17.518], [-0.024, 4.982, -17.081], [-0.016, 1.943, -17.009], [-8.052, 0.386, -16.345], [-8.05, 3.493, -16.339], [-10.961, 3.507, -16.077], [-10.942, 0.353, -16.072], [-4.935, 0.386, -16.245], [-4.936, 3.488, -16.244], [-2.017, 3.5, -16.0], [-2.038, 0.351, -15.991], [-6.536, 1.97, -14.747], [-9.406, 1.952, -14.643], [-3.573, 1.955, -14.527], [-9.228, 4.994, -14.394], [-12.948, 0.264, -14.402], [-12.947, 3.346, -14.335], [-3.743, 4.986, -14.31], [-6.489, 1.387, -12.026], [-10.632, 1.71, -11.888], [-2.322, 1.705, -11.871], [-8.71, 6.068, -11.774], [-4.265, 6.085, -11.728], [-12.956, 0.465, -11.601], [-6.495, 2.939, -9.81], [-12.969, 4.638, -9.797], [-8.594, 4.545, -9.689], [-4.387, 4.538, -9.67], [-10.779, 3.114, -9.667], [-2.189, 3.128, -9.657], [-6.488, 1.527, -7.579], [-12.969, 6.1, -7.563], [-10.817, 1.526, -7.57], [-2.154, 1.526, -7.57], [-8.639, 6.121, -7.541], [-4.333, 6.127, -7.534], [0.0, 4.586, -5.405], [-8.647, 4.586, -5.405], [-4.324, 4.586, -5.405], [-10.809, 3.057, -5.405], [-6.486, 3.057, -5.405], [-2.162, 3.057, -5.405], [-10.809, 1.529, -3.243], [-6.486, 1.529, -3.243], [-2.162, 1.529, -3.243], [-8.647, 0.0, -3.243], [-4.324, 0.0, -3.243], [0.0, 0.0, -3.243], [-8.647, 4.586, -1.081], [-4.324, 4.586, -1.081], [0.0, 4.586, -1.081], [-6.486, 3.057, -1.081], [-2.162, 3.057, -1.081], [-10.809, 3.057, -1.081], [-6.486, 1.529, 1.081], [-2.162, 1.529, 1.081], [-10.809, 1.529, 1.081], [-4.324, 0.0, 1.081], [0.0, 0.0, 1.081], [-8.647, 0.0, 1.081], [-4.324, 4.586, 3.243], [0.0, 4.586, 3.243], [-8.647, 4.586, 3.243], [-2.162, 3.057, 3.243], [-10.809, 3.057, 3.243], [-6.486, 3.057, 3.243], [-2.162, 1.529, 5.405], [-10.809, 1.529, 5.405], [-6.486, 1.529, 5.405], [0.0, 0.0, 5.405], [-8.647, 0.0, 5.405], [-4.324, 0.0, 5.405], [-2.151, 3.079, 7.523], [-6.497, 3.068, 7.536], [-10.8, 3.048, 7.567], [-4.329, 4.578, 7.569], [-12.952, 4.591, 7.584], [-8.655, 4.596, 7.595], [-2.162, 1.484, 9.634], [-12.94, 0.031, 9.727], [-6.49, 1.5, 9.678], [-8.652, 0.006, 9.759], [-4.331, 6.109, 9.719], [-10.791, 1.565, 9.778], [-2.152, 3.108, 11.634], [-6.532, 3.106, 11.704], [-10.775, 3.142, 11.898], [-12.974, 4.633, 11.911], [-4.333, 4.556, 11.891], [-8.616, 4.694, 12.011], [-1.663, 1.845, 13.946], [-6.97, 1.886, 14.144], [-10.724, 1.883, 14.305], [-0.839, 4.987, 14.464], [-4.276, 4.996, 14.532], [-7.535, 4.975, 14.569], [-12.249, 3.362, 16.072], [-12.253, 0.409, 16.079], [-2.474, 3.374, 15.976], [-2.508, 0.383, 15.984], [-9.078, 3.34, 16.129], [-9.086, 0.419, 16.145], [-5.924, 0.394, 16.094], [-5.944, 3.386, 16.101], [-10.702, 4.94, 17.382], [-10.718, 1.89, 17.52], [-0.934, 4.943, 17.338], [-4.174, 1.897, 17.292], [-4.175, 4.942, 17.297], [-0.93, 1.891, 17.403], [-7.478, 4.947, 17.494], [-7.483, 1.889, 17.576], [-12.4, 0.346, 19.107], [-12.4, 3.426, 19.109], [-2.549, 0.356, 19.007], [-2.551, 3.425, 19.008], [-9.269, 3.429, 19.142], [-9.271, 0.345, 19.148], [-5.559, 0.361, 19.062], [-5.562, 3.424, 19.066], [-4.111, 4.947, 20.652], [-1.048, 4.944, 20.67], [-10.762, 4.941, 20.762], [-7.363, 4.949, 20.453], [-4.11, 1.89, 20.656], [-1.042, 1.886, 20.679], [-10.761, 1.884, 20.781], [-7.361, 1.89, 20.485], [-5.734, 0.359, 22.177], [-2.664, 0.355, 22.358], [-12.574, 0.352, 22.233], [-8.78, 0.358, 22.148], [-5.735, 3.423, 22.178], [-2.663, 3.421, 22.358], [-12.574, 3.424, 22.234], [-8.781, 3.428, 22.146], [-4.258, 4.941, 23.965], [-1.048, 4.944, 24.0], [-10.604, 4.952, 23.571], [-7.328, 4.948, 23.788], [-4.255, 1.886, 23.967], [-1.046, 1.888, 23.958], [-10.606, 1.894, 23.574], [-7.325, 1.891, 23.773]]}, "structure_relaxed_in_r2scan": {"lattice_angstrom": [[0.0, 6.115, 0.0], [-12.971, 0.0, 0.0], [-4.361, 3.012, 44.576]], "species": ["Ru", "Ru", "Ru", "Ru", "Ru", "Ru", "Ru", "Ru", "Ta", "Ta", "Ta", "Ta", "Ta", "Ta", "Ta", "Ta", "Ru", "Ru", "Ru", "Ru", "Ru", "Ru", "Ru", "Ru", "Zn", "Zn", "Zn", "Te", "Te", "Te", "Te", "Te", "Te", "Te", "Zn", "Zn", "Zn", "Zn", "Te", "Te", "Te", "Zn", "Zn", "Te", "Zn", "Te", "Te", "Zn", "Zn", "Te", "Te", "Te", "Zn", "Zn", "Zn", "Te", "Te", "Te", "Zn", "Zn", "Zn", "Te", "Te", "Te", "Zn", "Zn", "Zn", "Te", "Te", "Te", "Zn", "Zn", "Zn", "Te", "Te", "Te", "Zn", "Zn", "Zn", "Te", "Te", "Te", "Zn", "Zn", "Zn", "Zn", "Zn", "Zn", "Te", "Te", "Te", "Te", "Zn", "Te", "Zn", "Zn", "Te", "Zn", "Zn", "Zn", "Te", "Te", "Te", "Te", "Te", "Te", "Zn", "Zn", "Zn", "Ru", "Ru", "Ru", "Ru", "Ru", "Ru", "Ru", "Ru", "Ta", "Ta", "Ta", "Ta", "Ta", "Ta", "Ta", "Ta", "Ru", "Ru", "Ru", "Ru", "Ru", "Ru", "Ru", "Ru", "Ta", "Ta", "Ta", "Ta", "Ta", "Ta", "Ta", "Ta", "Ru", "Ru", "Ru", "Ru", "Ru", "Ru", "Ru", "Ru", "Ta", "Ta", "Ta", "Ta", "Ta", "Ta", "Ta", "Ta"], "cartesian_positions_angstrom": [[-7.912, 0.366, -19.385], [-7.913, 3.404, -19.384], [-4.784, 0.362, -19.324], [-4.783, 3.408, -19.323], [-11.747, 3.407, -18.917], [-11.739, 0.357, -18.916], [-1.65, 0.361, -19.078], [-1.652, 3.406, -19.08], [-9.673, 4.938, -17.85], [-9.672, 1.88, -17.709], [-3.297, 4.94, -17.633], [-6.469, 1.887, -17.695], [-6.465, 4.943, -17.735], [-3.305, 1.883, -17.545], [0.013, 4.943, -17.155], [0.025, 1.895, -17.088], [-8.048, 0.311, -16.346], [-8.041, 3.458, -16.335], [-10.936, 3.464, -16.059], [-10.921, 0.263, -16.046], [-4.921, 0.322, -16.254], [-4.924, 3.45, -16.246], [-1.979, 3.458, -16.041], [-2.002, 0.284, -16.022], [-6.505, 1.897, -14.752], [-9.431, 1.891, -14.667], [-3.476, 1.9, -14.573], [-9.179, 4.954, -14.374], [-12.929, 0.24, -14.381], [-12.919, 3.357, -14.334], [-3.756, 4.949, -14.311], [-6.491, 1.407, -12.034], [-10.614, 1.699, -11.875], [-2.336, 1.692, -11.879], [-8.685, 6.062, -11.783], [-4.288, 6.078, -11.757], [-12.954, 0.491, -11.594], [-6.494, 2.928, -9.832], [-12.97, 4.634, -9.806], [-8.588, 4.545, -9.682], [-4.39, 4.543, -9.676], [-10.77, 3.112, -9.678], [-2.2, 3.123, -9.684], [-6.486, 1.533, -7.575], [-12.972, 6.095, -7.582], [-10.817, 1.526, -7.564], [-2.155, 1.529, -7.569], [-8.634, 6.127, -7.553], [-4.337, 6.129, -7.55], [0.0, 4.586, -5.405], [-8.647, 4.586, -5.405], [-4.324, 4.586, -5.405], [-10.809, 3.057, -5.405], [-6.486, 3.057, -5.405], [-2.162, 3.057, -5.405], [-10.809, 1.529, -3.243], [-6.486, 1.529, -3.243], [-2.162, 1.529, -3.243], [-8.647, 0.0, -3.243], [-4.324, 0.0, -3.243], [0.0, 0.0, -3.243], [-8.647, 4.586, -1.081], [-4.324, 4.586, -1.081], [0.0, 4.586, -1.081], [-6.486, 3.057, -1.081], [-2.162, 3.057, -1.081], [-10.809, 3.057, -1.081], [-6.486, 1.529, 1.081], [-2.162, 1.529, 1.081], [-10.809, 1.529, 1.081], [-4.324, 0.0, 1.081], [0.0, 0.0, 1.081], [-8.647, 0.0, 1.081], [-4.324, 4.586, 3.243], [0.0, 4.586, 3.243], [-8.647, 4.586, 3.243], [-2.162, 3.057, 3.243], [-10.809, 3.057, 3.243], [-6.486, 3.057, 3.243], [-2.162, 1.529, 5.405], [-10.809, 1.529, 5.405], [-6.486, 1.529, 5.405], [0.0, 0.0, 5.405], [-8.647, 0.0, 5.405], [-4.324, 0.0, 5.405], [-2.121, 3.098, 7.52], [-6.502, 3.096, 7.523], [-10.796, 3.033, 7.598], [-4.312, 4.58, 7.555], [-12.931, 4.609, 7.605], [-8.661, 4.609, 7.606], [-2.122, 1.503, 9.614], [-12.924, 0.009, 9.817], [-6.482, 1.506, 9.622], [-8.645, 0.004, 9.821], [-4.304, 6.166, 9.676], [-10.784, 1.555, 9.816], [-2.176, 3.141, 11.609], [-6.4, 3.119, 11.642], [-10.78, 3.094, 11.992], [-12.982, 4.61, 12.008], [-4.294, 4.654, 11.852], [-8.572, 4.604, 12.014], [-2.037, 1.793, 13.91], [-6.643, 1.792, 13.944], [-10.783, 1.927, 14.411], [-0.718, 4.901, 14.61], [-4.266, 4.931, 14.5], [-7.826, 4.895, 14.61], [-12.227, 3.285, 16.297], [-12.234, 0.395, 16.288], [-2.549, 3.302, 16.042], [-2.578, 0.342, 16.04], [-9.281, 3.28, 16.291], [-9.266, 0.393, 16.284], [-5.964, 0.341, 16.048], [-5.996, 3.305, 16.051], [-10.755, 4.9, 17.722], [-10.756, 1.838, 17.947], [-0.992, 4.896, 17.395], [-4.264, 1.836, 17.358], [-4.258, 4.883, 17.274], [-0.972, 1.839, 17.484], [-7.542, 4.895, 17.394], [-7.57, 1.838, 17.479], [-12.603, 0.295, 19.209], [-12.605, 3.384, 19.212], [-2.729, 0.294, 19.05], [-2.729, 3.378, 19.055], [-8.908, 3.383, 19.211], [-8.911, 0.296, 19.211], [-5.799, 0.294, 19.052], [-5.798, 3.376, 19.056], [-4.253, 4.893, 20.632], [-1.124, 4.895, 20.686], [-10.761, 4.896, 20.745], [-7.393, 4.895, 20.643], [-4.252, 1.836, 20.641], [-1.11, 1.838, 20.69], [-10.757, 1.839, 20.796], [-7.402, 1.838, 20.646], [-5.79, 0.304, 22.267], [-2.711, 0.302, 22.233], [-12.655, 0.297, 22.227], [-8.824, 0.302, 22.217], [-5.79, 3.37, 22.268], [-2.713, 3.373, 22.236], [-12.656, 3.381, 22.23], [-8.824, 3.374, 22.218], [-4.269, 4.894, 23.965], [-1.128, 4.897, 23.948], [-10.749, 4.896, 23.512], [-7.454, 4.895, 23.867], [-4.276, 1.837, 23.962], [-1.142, 1.839, 23.891], [-10.758, 1.84, 23.515], [-7.453, 1.838, 23.847]]}}, {"contact_face": "(101)", "contact_strains_percent": [0.4, -5.1], "area_angstrom2": 52.9, "formula": "Ru24Ta22Te26Zn24", "electron_barrier_eV": 0.76, "hole_barrier_eV": 1.2, "interface_energy_J_per_m2": 0.57, "rough_electron_barriers_at_the_semiconductors_upper_and_lower_faces_from_the_field_in_its_middle_eV": [0.96, 0.55], "k_mesh": [4, 4, 1], "largest_force_eV_per_angstrom": 0.071, "relaxation_settled": true, "thickest_mixed_layer_angstrom": 0.3, "contact_atoms": 46, "contact_atoms_over_3.6_angstrom_from_the_semiconductors": 26, "structure_from_the_learned_potential": {"lattice_angstrom": [[4.324, 6.115, 0.0], [-4.324, 6.115, 0.0], [-0.475, 0.902, 41.163]], "species": ["Ta", "Ta", "Ta", "Ta", "Ru", "Ru", "Ru", "Ru", "Ru", "Ru", "Ru", "Ru", "Ta", "Ta", "Ta", "Ta", "Te", "Te", "Zn", "Te", "Te", "Te", "Te", "Zn", "Zn", "Zn", "Zn", "Te", "Te", "Te", "Te", "Zn", "Zn", "Te", "Te", "Zn", "Zn", "Te", "Te", "Zn", "Zn", "Te", "Te", "Zn", "Zn", "Te", "Te", "Zn", "Zn", "Te", "Te", "Zn", "Zn", "Te", "Zn", "Te", "Zn", "Zn", "Zn", "Te", "Te", "Te", "Te", "Zn", "Ta", "Ta", "Zn", "Zn", "Ru", "Ru", "Ru", "Ru", "Ta", "Ru", "Ta", "Ru", "Ta", "Ru", "Ru", "Ta", "Ru", "Ru", "Ru", "Ru", "Ta", "Ta", "Ta", "Ta", "Ru", "Ru", "Ru", "Ru", "Ta", "Ta", "Ta", "Ta"], "cartesian_positions_angstrom": [[3.017, 6.928, -17.939], [-1.295, 9.972, -17.942], [-1.307, 3.881, -17.909], [-1.298, 6.909, -17.913], [0.848, 2.34, -17.926], [0.849, 8.449, -17.924], [-3.457, 5.397, -17.92], [0.858, 5.392, -17.877], [3.104, 5.396, -15.887], [-1.37, 2.361, -15.868], [-1.36, 8.43, -15.868], [-1.318, 5.399, -15.816], [-3.473, 6.963, -15.406], [0.922, 3.864, -15.417], [0.908, 6.915, -15.383], [0.848, 9.943, -15.375], [-0.345, 2.43, -13.368], [-0.338, 8.354, -13.356], [-0.268, 5.285, -13.344], [2.29, 5.417, -13.319], [-2.759, 5.42, -13.162], [0.006, 4.71, -9.918], [0.001, 10.816, -9.862], [-2.155, 3.473, -9.213], [2.162, 3.467, -9.213], [0.004, 6.08, -7.614], [0.001, 12.185, -7.597], [-2.167, 7.61, -7.553], [2.168, 7.614, -7.554], [0.0, 10.701, -5.405], [0.0, 4.586, -5.405], [2.162, 3.057, -5.405], [-2.162, 3.057, -5.405], [-2.162, 7.643, -3.243], [2.162, 7.643, -3.243], [-4.324, 6.115, -3.243], [0.0, 6.115, -3.243], [0.0, 10.701, -1.081], [0.0, 4.586, -1.081], [-2.162, 9.172, -1.081], [-2.162, 3.057, -1.081], [-2.162, 7.643, 1.081], [2.162, 7.643, 1.081], [-4.324, 6.115, 1.081], [0.0, 6.115, 1.081], [0.0, 10.701, 3.243], [0.0, 4.586, 3.243], [-2.162, 9.172, 3.243], [-2.162, 3.057, 3.243], [-2.162, 7.643, 5.405], [2.162, 7.643, 5.405], [-4.324, 6.115, 5.405], [0.0, 6.115, 5.405], [0.012, 10.629, 7.516], [2.124, 3.081, 7.558], [-0.018, 4.602, 7.566], [2.19, 9.1, 7.611], [-0.037, 0.11, 9.456], [0.132, 6.314, 9.545], [-2.157, 7.67, 9.784], [2.245, 7.788, 9.882], [0.304, 10.813, 11.88], [0.315, 4.852, 11.9], [0.981, 1.755, 12.167], [-1.806, 4.78, 13.84], [2.521, 4.754, 13.841], [2.504, 7.82, 13.951], [-1.725, 7.82, 14.108], [-3.965, 6.283, 14.179], [0.352, 3.236, 14.202], [0.383, 9.387, 14.261], [0.383, 6.246, 14.264], [0.361, 1.712, 16.25], [2.545, 6.287, 16.328], [0.367, 10.88, 16.272], [-1.78, 3.258, 16.331], [0.377, 7.827, 16.256], [-1.81, 9.376, 16.342], [-1.81, 6.283, 16.34], [0.367, 4.771, 16.284], [-3.951, 6.304, 18.613], [0.375, 3.235, 18.617], [0.371, 6.299, 18.6], [0.37, 9.352, 18.592], [2.53, 7.828, 18.632], [-1.791, 4.761, 18.624], [-1.784, 7.825, 18.634], [2.536, 4.774, 18.621], [2.543, 6.299, 20.92], [-1.772, 3.245, 20.926], [-1.786, 6.299, 20.914], [-1.785, 9.356, 20.913], [0.383, 7.825, 20.928], [0.384, 10.87, 20.921], [0.382, 1.708, 20.932], [0.381, 4.784, 20.929]]}, "structure_relaxed_in_r2scan": {"lattice_angstrom": [[4.324, 6.115, 0.0], [-4.324, 6.115, 0.0], [-0.078, 0.953, 41.331]], "species": ["Ta", "Ta", "Ta", "Ta", "Ru", "Ru", "Ru", "Ru", "Ru", "Ru", "Ru", "Ru", "Ta", "Ta", "Ta", "Ta", "Te", "Te", "Zn", "Te", "Te", "Te", "Te", "Zn", "Zn", "Zn", "Zn", "Te", "Te", "Te", "Te", "Zn", "Zn", "Te", "Te", "Zn", "Zn", "Te", "Te", "Zn", "Zn", "Te", "Te", "Zn", "Zn", "Te", "Te", "Zn", "Zn", "Te", "Te", "Zn", "Zn", "Te", "Zn", "Te", "Zn", "Zn", "Zn", "Te", "Te", "Te", "Te", "Zn", "Ta", "Ta", "Zn", "Zn", "Ru", "Ru", "Ru", "Ru", "Ta", "Ru", "Ta", "Ru", "Ta", "Ru", "Ru", "Ta", "Ru", "Ru", "Ru", "Ru", "Ta", "Ta", "Ta", "Ta", "Ru", "Ru", "Ru", "Ru", "Ta", "Ta", "Ta", "Ta"], "cartesian_positions_angstrom": [[3.035, 6.902, -18.016], [-1.279, 9.952, -18.023], [-1.293, 3.855, -17.998], [-1.283, 6.884, -17.999], [0.866, 2.316, -18.021], [0.864, 8.423, -18.028], [-3.439, 5.374, -18.023], [0.88, 5.366, -18.015], [3.134, 5.368, -15.97], [-1.394, 2.331, -15.953], [-1.374, 8.41, -15.954], [-1.268, 5.369, -15.878], [-3.461, 6.958, -15.53], [0.916, 3.837, -15.532], [0.905, 6.893, -15.492], [0.855, 9.908, -15.499], [-0.335, 2.392, -13.477], [-0.328, 8.335, -13.469], [-0.22, 5.228, -13.391], [2.309, 5.406, -13.424], [-2.704, 5.398, -13.31], [0.002, 4.701, -9.904], [-0.004, 10.818, -9.867], [-2.165, 3.461, -9.215], [2.163, 3.454, -9.214], [0.004, 6.063, -7.634], [0.001, 12.169, -7.618], [-2.164, 7.604, -7.538], [2.167, 7.608, -7.541], [0.0, 10.701, -5.405], [0.0, 4.586, -5.405], [2.162, 3.057, -5.405], [-2.162, 3.057, -5.405], [-2.162, 7.643, -3.243], [2.162, 7.643, -3.243], [-4.324, 6.115, -3.243], [0.0, 6.115, -3.243], [0.0, 10.701, -1.081], [0.0, 4.586, -1.081], [-2.162, 9.172, -1.081], [-2.162, 3.057, -1.081], [-2.162, 7.643, 1.081], [2.162, 7.643, 1.081], [-4.324, 6.115, 1.081], [0.0, 6.115, 1.081], [0.0, 10.701, 3.243], [0.0, 4.586, 3.243], [-2.162, 9.172, 3.243], [-2.162, 3.057, 3.243], [-2.162, 7.643, 5.405], [2.162, 7.643, 5.405], [-4.324, 6.115, 5.405], [0.0, 6.115, 5.405], [-0.012, 10.63, 7.508], [2.095, 3.085, 7.57], [-0.048, 4.601, 7.554], [2.162, 9.079, 7.638], [-0.09, 0.081, 9.48], [0.084, 6.303, 9.548], [-2.212, 7.66, 9.766], [2.2, 7.777, 9.889], [0.26, 10.843, 11.872], [0.277, 4.884, 11.898], [1.047, 1.778, 12.199], [-1.811, 4.785, 13.861], [2.515, 4.794, 13.866], [2.512, 7.842, 14.012], [-1.717, 7.842, 14.157], [-3.955, 6.282, 14.143], [0.363, 3.285, 14.166], [0.389, 9.433, 14.251], [0.387, 6.249, 14.26], [0.35, 1.741, 16.24], [2.534, 6.307, 16.339], [0.356, 10.91, 16.285], [-1.793, 3.286, 16.342], [0.366, 7.856, 16.251], [-1.819, 9.404, 16.339], [-1.821, 6.306, 16.343], [0.351, 4.8, 16.298], [-3.939, 6.331, 18.502], [0.395, 3.262, 18.498], [0.369, 6.328, 18.495], [0.367, 9.378, 18.489], [2.56, 7.861, 18.708], [-1.77, 4.781, 18.698], [-1.765, 7.85, 18.696], [2.556, 4.809, 18.687], [2.928, 6.321, 21.122], [-1.383, 3.274, 21.126], [-1.398, 6.325, 21.121], [-1.407, 9.374, 21.116], [0.752, 7.856, 20.899], [0.75, 10.893, 20.904], [0.751, 1.728, 20.917], [0.748, 4.807, 20.909]]}}], "notes_on_the_results": {"notes": ["the search could add or remove atoms at the chemical potentials given, as if from a reservoir, and the interface energy includes what that gained; had the two crystals been their only source, with pure elements left over, the same cells would give 1.10 J/m², or less if those elements reacted in turn", "the learned potential has this contact's own cell up to 4% from r²SCAN's, so its choice of cells, and the strain energy that the interface energy rests on, are less sure", "the calculated gap is 0.2 to 0.4 eV narrower than the measured one"]}, "run_times": ["structure search with the learned potential PET-MAD, 6 runs (96 to 196 atoms): 606 to 1,307 s each on 16 vCPUs (AMD EPYC).", "r²SCAN relaxation in our DFT code (196 atoms): 929 s on 60 vCPUs (AMD EPYC).", "r²SCAN single point in our DFT code (196 atoms): 671 s on 60 vCPUs (AMD EPYC).", "r²SCAN relaxation in our DFT code, 3 runs (96 to 157 atoms): 326 to 872 s each on 16 vCPUs (AMD EPYC).", "r²SCAN single point in our DFT code, 2 runs (157 atoms): 111 to 116 s each on 60 vCPUs (AMD EPYC).", "r²SCAN single point in our DFT code (96 atoms): 141 s on 16 vCPUs (AMD EPYC)."]}